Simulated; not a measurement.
{"formula": "NiNb3S6", "space_group": "P6_322", "property": "surface energy and work function", "of": {"face": "(1 0 -1 0)", "terminations": ["Nb2S4, with NiNb2S4 at 1.67 Å beneath it as cut", "NiNb2S4, with NiNb2S4 at 1.68 Å beneath it as cut"]}, "method": {"name": "r²SCAN on a slab", "program": "dft", "known_error": "In our r²SCAN tests on four faces of Fe and Ni, work functions were 0.25 to 1.0 eV too low, and Fe's mean surface energy matched measurement; other magnets' are untested."}, "notes": ["Those differ slightly, which adds to the error of any difference between the runs, and can by itself fail a check.", "The slab was started in the crystal's magnetic order, and no other was tried at the face.", "The surface stress is rough: in our test on one face of a metal, it went from 0.8 to 1.9 N/m with the mesh and the thickness.", "The moments are sizes, for each element's outermost atoms, however deep those lie. Each is within a sphere whose radius is about 0.4 of its atom's shortest bond, so a change in that bond at the face changes the value by that alone.", "The slab's two sides differ, so its energy and stress are their means, and any pair of numbers is in the order of the terminations.", "The slab is bare and stoichiometric. A learned potential (PET-OMat) chose its cut and starting positions, from which r²SCAN relaxed it, with its middle held. A reconstruction may have been missed, and no other thickness was tried.", "The remaining notes are on the crystal's structure and ground state.", "Without a U, r²SCAN can turn an insulating sulfide or selenide with moments into a metal, as r²SCAN did GaV₄S₈ in our tests, though most such metals had no gap in HSE06 either.", "r²SCAN can give a metal moments that are too large, or that the real one lacks, and can choose the wrong order."], "values": {"mean_surface_energy_J_per_m2": 1.41, "work_function_eV": [4.45, 4.51], "mean_tensile_surface_stress_averaged_over_directions_N_per_m": 0.1, "outer_atoms_move_out_from_slab_middle_A": [{"S": 0.0, "Nb": -0.29}, {"Ni": -0.46, "Nb": -0.3, "S": 0.11}], "moment_within_spheres_of_topmost_atoms_μB": [{"Ni": 1.19}, {"Ni": 0.43}], "their_moment_within_spheres_in_the_crystal_μB": [{"Ni": 1.22}, {"Ni": 1.22}]}, "structure": {"cell": {"a": 5.801, "c": 11.974}, "sites": [["Ni", "2c", "1/3", "2/3", 0.25], ["Nb", "2a", 0, 0, 0], ["Nb", "4f", "1/3", "2/3", 0.5032], ["S", "12i", -0.0022, 0.3321, 0.6301]], "relaxed_in": "r²SCAN", "starting_structure": "a measured one from the Crystallography Open Database", "slab": {"atoms": 80, "thickness_A": 20.1, "surface_cell": {"a": 5.8, "b": 11.97, "gamma": 90.0}}}, "ground_state": {"method": "r²SCAN", "program": "dft", "energy_above_hull_meV_per_atom": 0, "magnetic_order": "antiferromagnetic"}, "notes_on_the_results": {"notes": ["The cut breaks 11.5 Nb–Nb (3.35 Å), 11.5 Nb–S (2.47 to 2.50 Å) and 2.9 Ni–S (2.40 Å) bonds per nm², for the two new faces together.", "Another cut of this face gives 1.38 J/m²."]}, "run_times": {"this_property": ["The learned potential PET-OMat, first guess at the structure, which DFT may not use (40 atoms): 10 s on 4 vCPUs (AMD EPYC).", "The learned potential PET-OMat, screening and relaxations of candidate slabs, 5 runs: from 10 s (at most 96 atoms) to 3.8 min (at most 96 atoms, 5 faces) on 16 vCPUs, summing to 9.3 min.", "r²SCAN relaxation in a fixed cell, 3 runs (28 k-points, spin-polarised, cell with vacuum): from 3.4 min (40 atoms, 5 steps) to 6.9 min (80 atoms, 6 steps) on 16 vCPUs (AMD EPYC), summing to 15 min.", "r²SCAN relaxation in a fixed cell, 2 runs (120 atoms, 12 k-points, spin-polarised, cell with vacuum): 8.3 min (6 steps) and 23 min (11 steps) on 32 vCPUs (AMD EPYC).", "r²SCAN single point, 5 runs (spin-polarised): from 2.7 min (40 atoms, 60 k-points, cell with vacuum) to 12 min (40 atoms, 360 k-points) on 16 vCPUs (AMD EPYC), summing to 30 min.", "r²SCAN single point, 4 runs (spin-polarised): from 6.1 min (80 atoms, 50 k-points, cell with vacuum) to 29 min (120 atoms, 25 k-points, cell with vacuum) on 32 vCPUs, summing to 58 min.", "r²SCAN relaxation in a fixed cell (80 atoms, 28 k-points, spin-polarised, cell with vacuum, 7 steps): 3.7 h on 16 vCPUs (AMD EPYC).", "Together these used 121 vCPU-hours.", "These runs were for 6 cuts of its faces together."]}}